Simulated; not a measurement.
{"formula": "KLiYF5", "space_group": "P2_1/c", "property": "shifts of the vibrations at Γ with pressure", "method": {"name": "harmonic modes at Γ, from force constants by perturbation theory in r²SCAN, in cells with 2% less and more volume, with the shape and atoms relaxed", "program": "The DFT code, with our own scripts for the modes and their slopes", "known_error": "In our tests on 14 insulators without moments, half of 62 measured slopes, all under 10 cm⁻¹ per GPa, were met within 0.4, and nine in ten within 1.1."}, "notes": ["A Grüneisen parameter is −d ln ν/d ln V, and a slope is that times the frequency over the bulk modulus, both at zero pressure and 0 K.", "In our tests, two codes' Grüneisen parameters differed by up to 0.15 for lines above 170 cm⁻¹, and mostly by up to 0.4 for those from 90 to 150, and none under 90 was compared. For a line near 90 cm⁻¹ that pressure softens fast, they were −5.9 and −4.4.", "Polar modes are taken at their transverse frequencies.", "The cell's angles change too, so the axes' changes needn't add up to the volume's.", "The remaining notes are on the crystal's structure and ground state.", "The gap of a halide in r²SCAN is typically 25 to 35% too narrow, by our tests."], "structure": {"cell": {"a": 6.447, "b": 11.697, "c": 6.269, "beta": 113.58}, "sites": [["K", "4e", 0.0551, 0.1508, 0.0408], ["Li", "4e", 0.4394, 0.745, 0.5391], ["Y", "4e", 0.3176, 0.5026, 0.18], ["F", "4e", 0.044, 0.5095, 0.8249], ["F", "4e", 0.276, 0.6966, 0.2218], ["F", "4e", 0.2908, 0.175, 0.7834], ["F", "4e", 0.3345, 0.5331, 0.549], ["F", "4e", 0.4619, 0.1058, 0.4627]], "relaxed_in": "r²SCAN", "starting_structure": "a measured one from the Crystallography Open Database"}, "values": {"highest_mode_slope_cm-1_per_GPa": 2.0, "highest_mode_gruneisen_parameter": 0.19, "least_gruneisen_parameter_of_modes_from_50_cm-1": -0.1, "modes": [{"frequency_cm-1": 56, "symmetry": "Au", "allowed_in": "infrared", "gruneisen_parameter": -0.1, "slope_cm-1_per_GPa": -0.1, "kinetic_energy_and_motion": "Y 48%, F 36%, K 15%"}, {"frequency_cm-1": 66, "symmetry": "Au", "allowed_in": "infrared", "gruneisen_parameter": 1.8, "slope_cm-1_per_GPa": 2.2, "kinetic_energy_and_motion": "Y 58%, F 36%"}, {"frequency_cm-1": 81, "symmetry": "Ag", "allowed_in": "Raman", "gruneisen_parameter": 2.2, "slope_cm-1_per_GPa": 3.2, "kinetic_energy_and_motion": "K 52%, F 41%"}, {"frequency_cm-1": 96, "symmetry": "Bu", "allowed_in": "infrared", "gruneisen_parameter": 1.7, "slope_cm-1_per_GPa": 3.0, "kinetic_energy_and_motion": "F 54%, Y 39%"}, {"frequency_cm-1": 97, "symmetry": "Bg", "allowed_in": "Raman", "gruneisen_parameter": 3.1, "slope_cm-1_per_GPa": 5.6, "kinetic_energy_and_motion": "F 58%, K 36%"}, {"frequency_cm-1": 101, "symmetry": "Au", "allowed_in": "infrared", "gruneisen_parameter": 0.1, "slope_cm-1_per_GPa": 0.1, "kinetic_energy_and_motion": "F 51%, K 41%"}, {"frequency_cm-1": 109, "symmetry": "Ag", "allowed_in": "Raman", "gruneisen_parameter": 1.2, "slope_cm-1_per_GPa": 2.4, "kinetic_energy_and_motion": "F 80%"}, {"frequency_cm-1": 113, "symmetry": "Bg", "allowed_in": "Raman", "gruneisen_parameter": 0.5, "slope_cm-1_per_GPa": 1.0, "kinetic_energy_and_motion": "F 67%, K 30%"}, {"frequency_cm-1": 115, "symmetry": "Bu", "allowed_in": "infrared", "gruneisen_parameter": 0.6, "slope_cm-1_per_GPa": 1.2, "kinetic_energy_and_motion": "K 57%, F 40%"}, {"frequency_cm-1": 115, "symmetry": "Ag", "allowed_in": "Raman", "gruneisen_parameter": 1.1, "slope_cm-1_per_GPa": 2.3, "kinetic_energy_and_motion": "K 64%, F 26%"}, {"frequency_cm-1": 117, "symmetry": "Bu", "allowed_in": "infrared", "gruneisen_parameter": 2.5, "slope_cm-1_per_GPa": 5.4, "kinetic_energy_and_motion": "K 56%, F 26%"}, {"frequency_cm-1": 117, "symmetry": "Bg", "allowed_in": "Raman", "gruneisen_parameter": 1.1, "slope_cm-1_per_GPa": 2.5, "kinetic_energy_and_motion": "F 44%, K 40%"}, {"frequency_cm-1": 127, "symmetry": "Au", "allowed_in": "infrared", "gruneisen_parameter": 2.1, "slope_cm-1_per_GPa": 5.0, "kinetic_energy_and_motion": "K 60%, F 30%"}, {"frequency_cm-1": 130, "symmetry": "Bg", "allowed_in": "Raman", "gruneisen_parameter": 0.9, "slope_cm-1_per_GPa": 2.2, "kinetic_energy_and_motion": "K 58%, F 28%"}, {"frequency_cm-1": 135, "symmetry": "Ag", "allowed_in": "Raman", "gruneisen_parameter": 1.0, "slope_cm-1_per_GPa": 2.4, "kinetic_energy_and_motion": "F 56%, K 31%"}, {"frequency_cm-1": 139, "symmetry": "Ag", "allowed_in": "Raman", "gruneisen_parameter": 1.1, "slope_cm-1_per_GPa": 2.7, "kinetic_energy_and_motion": "F 64%, Y 20%"}, {"frequency_cm-1": 145, "symmetry": "Bg", "allowed_in": "Raman", "gruneisen_parameter": 0.9, "slope_cm-1_per_GPa": 2.3, "kinetic_energy_and_motion": "K 40%, F 30%, Y 29%"}, {"frequency_cm-1": 146, "symmetry": "Au", "allowed_in": "infrared", "gruneisen_parameter": 2.3, "slope_cm-1_per_GPa": 6.2, "kinetic_energy_and_motion": "K 62%, F 35%"}, {"frequency_cm-1": 147, "symmetry": "Bu", "allowed_in": "infrared", "gruneisen_parameter": 1.3, "slope_cm-1_per_GPa": 3.6, "kinetic_energy_and_motion": "K 49%, F 37%"}, {"frequency_cm-1": 148, "symmetry": "Au", "allowed_in": "infrared", "gruneisen_parameter": 1.9, "slope_cm-1_per_GPa": 5.0, "kinetic_energy_and_motion": "F 62%, K 31%"}, {"frequency_cm-1": 160, "symmetry": "Ag", "allowed_in": "Raman", "gruneisen_parameter": 1.4, "slope_cm-1_per_GPa": 4.2, "kinetic_energy_and_motion": "F 70%"}, {"frequency_cm-1": 161, "symmetry": "Bu", "allowed_in": "infrared", "gruneisen_parameter": 1.8, "slope_cm-1_per_GPa": 5.2, "kinetic_energy_and_motion": "F 57%, K 30%"}, {"frequency_cm-1": 162, "symmetry": "Ag", "allowed_in": "Raman", "gruneisen_parameter": 1.2, "slope_cm-1_per_GPa": 3.7, "kinetic_energy_and_motion": "K 51%, F 31%, Y 15%"}, {"frequency_cm-1": 163, "symmetry": "Bg", "allowed_in": "Raman", "gruneisen_parameter": 1.4, "slope_cm-1_per_GPa": 4.3, "kinetic_energy_and_motion": "F 50%, K 25%, Y 23%"}, {"frequency_cm-1": 163, "symmetry": "Bu", "allowed_in": "infrared", "gruneisen_parameter": 2.0, "slope_cm-1_per_GPa": 5.9, "kinetic_energy_and_motion": "F 69%"}, {"frequency_cm-1": 169, "symmetry": "Au", "allowed_in": "infrared", "gruneisen_parameter": 1.0, "slope_cm-1_per_GPa": 3.2, "kinetic_energy_and_motion": "F 76%"}, {"frequency_cm-1": 172, "symmetry": "Bu", "allowed_in": "infrared", "gruneisen_parameter": 0.98, "slope_cm-1_per_GPa": 3.1, "kinetic_energy_and_motion": "F 48%, Y 21%, K 20%"}, {"frequency_cm-1": 179, "symmetry": "Ag", "allowed_in": "Raman", "gruneisen_parameter": 2.18, "slope_cm-1_per_GPa": 7.2, "kinetic_energy_and_motion": "K 40%, F 37%, Y 21%"}, {"frequency_cm-1": 186, "symmetry": "Bg", "allowed_in": "Raman", "gruneisen_parameter": 1.66, "slope_cm-1_per_GPa": 5.7, "kinetic_energy_and_motion": "F 71%, Y 21%"}, {"frequency_cm-1": 186, "symmetry": "Ag", "allowed_in": "Raman", "gruneisen_parameter": 1.21, "slope_cm-1_per_GPa": 4.2, "kinetic_energy_and_motion": "F 50%, Y 32%"}, {"frequency_cm-1": 190, "symmetry": "Bg", "allowed_in": "Raman", "gruneisen_parameter": 1.57, "slope_cm-1_per_GPa": 5.5, "kinetic_energy_and_motion": "F 59%, Y 20%, K 20%"}, {"frequency_cm-1": 190, "symmetry": "Au", "allowed_in": "infrared", "gruneisen_parameter": 2.19, "slope_cm-1_per_GPa": 7.6, "kinetic_energy_and_motion": "F 64%, K 31%"}, {"frequency_cm-1": 191, "symmetry": "Bu", "allowed_in": "infrared", "gruneisen_parameter": 1.37, "slope_cm-1_per_GPa": 4.8, "kinetic_energy_and_motion": "F 86%"}, {"frequency_cm-1": 195, "symmetry": "Ag", "allowed_in": "Raman", "gruneisen_parameter": 1.77, "slope_cm-1_per_GPa": 6.3, "kinetic_energy_and_motion": "F 82%"}, {"frequency_cm-1": 196, "symmetry": "Bg", "allowed_in": "Raman", "gruneisen_parameter": 1.66, "slope_cm-1_per_GPa": 6.0, "kinetic_energy_and_motion": "F 67%, K 20%"}, {"frequency_cm-1": 197, "symmetry": "Bu", "allowed_in": "infrared", "gruneisen_parameter": 1.66, "slope_cm-1_per_GPa": 6.0, "kinetic_energy_and_motion": "F 69%, K 20%"}, {"frequency_cm-1": 206, "symmetry": "Ag", "allowed_in": "Raman", "gruneisen_parameter": 0.78, "slope_cm-1_per_GPa": 2.9, "kinetic_energy_and_motion": "Y 63%, F 28%"}, {"frequency_cm-1": 211, "symmetry": "Bg", "allowed_in": "Raman", "gruneisen_parameter": 1.31, "slope_cm-1_per_GPa": 5.1, "kinetic_energy_and_motion": "F 60%, Y 32%"}, {"frequency_cm-1": 214, "symmetry": "Au", "allowed_in": "infrared", "gruneisen_parameter": 1.27, "slope_cm-1_per_GPa": 5.0, "kinetic_energy_and_motion": "F 93%"}, {"frequency_cm-1": 220, "symmetry": "Au", "allowed_in": "infrared", "gruneisen_parameter": 1.1, "slope_cm-1_per_GPa": 4.4, "kinetic_energy_and_motion": "F 72%, K 15%"}, {"frequency_cm-1": 222, "symmetry": "Ag", "allowed_in": "Raman", "gruneisen_parameter": 1.02, "slope_cm-1_per_GPa": 4.2, "kinetic_energy_and_motion": "F 59%, Y 37%"}, {"frequency_cm-1": 225, "symmetry": "Bg", "allowed_in": "Raman", "gruneisen_parameter": 1.2, "slope_cm-1_per_GPa": 5.0, "kinetic_energy_and_motion": "F 56%, Y 39%"}, {"frequency_cm-1": 235, "symmetry": "Au", "allowed_in": "infrared", "gruneisen_parameter": 1.36, "slope_cm-1_per_GPa": 5.9, "kinetic_energy_and_motion": "F 84%"}, {"frequency_cm-1": 241, "symmetry": "Bg", "allowed_in": "Raman", "gruneisen_parameter": 1.15, "slope_cm-1_per_GPa": 5.1, "kinetic_energy_and_motion": "F 57%, Y 27%"}, {"frequency_cm-1": 260, "symmetry": "Bu", "allowed_in": "infrared", "gruneisen_parameter": 1.04, "slope_cm-1_per_GPa": 4.9, "kinetic_energy_and_motion": "F 94%"}, {"frequency_cm-1": 263, "symmetry": "Bu", "allowed_in": "infrared", "gruneisen_parameter": 1.13, "slope_cm-1_per_GPa": 5.5, "kinetic_energy_and_motion": "F 93%"}, {"frequency_cm-1": 264, "symmetry": "Au", "allowed_in": "infrared", "gruneisen_parameter": 1.41, "slope_cm-1_per_GPa": 6.8, "kinetic_energy_and_motion": "F 85%"}, {"frequency_cm-1": 268, "symmetry": "Bu", "allowed_in": "infrared", "gruneisen_parameter": 1.07, "slope_cm-1_per_GPa": 5.3, "kinetic_energy_and_motion": "F 74%, Y 23%"}, {"frequency_cm-1": 276, "symmetry": "Bg", "allowed_in": "Raman", "gruneisen_parameter": 0.95, "slope_cm-1_per_GPa": 4.8, "kinetic_energy_and_motion": "F 77%"}, {"frequency_cm-1": 278, "symmetry": "Ag", "allowed_in": "Raman", "gruneisen_parameter": 1.33, "slope_cm-1_per_GPa": 6.8, "kinetic_energy_and_motion": "F 94%"}, {"frequency_cm-1": 278, "symmetry": "Au", "allowed_in": "infrared", "gruneisen_parameter": 0.99, "slope_cm-1_per_GPa": 5.1, "kinetic_energy_and_motion": "F 82%"}, {"frequency_cm-1": 280, "symmetry": "Ag", "allowed_in": "Raman", "gruneisen_parameter": 0.94, "slope_cm-1_per_GPa": 4.8, "kinetic_energy_and_motion": "F 82%, Y 16%"}, {"frequency_cm-1": 284, "symmetry": "Bg", "allowed_in": "Raman", "gruneisen_parameter": 1.38, "slope_cm-1_per_GPa": 7.2, "kinetic_energy_and_motion": "F 86%"}, {"frequency_cm-1": 285, "symmetry": "Bu", "allowed_in": "infrared", "gruneisen_parameter": 0.85, "slope_cm-1_per_GPa": 4.5, "kinetic_energy_and_motion": "F 87%"}, {"frequency_cm-1": 288, "symmetry": "Au", "allowed_in": "infrared", "gruneisen_parameter": 1.36, "slope_cm-1_per_GPa": 7.2, "kinetic_energy_and_motion": "F 69%, Y 30%"}, {"frequency_cm-1": 294, "symmetry": "Bu", "allowed_in": "infrared", "gruneisen_parameter": 1.44, "slope_cm-1_per_GPa": 7.8, "kinetic_energy_and_motion": "F 91%"}, {"frequency_cm-1": 297, "symmetry": "Au", "allowed_in": "infrared", "gruneisen_parameter": 1.4, "slope_cm-1_per_GPa": 7.6, "kinetic_energy_and_motion": "F 94%"}, {"frequency_cm-1": 301, "symmetry": "Bu", "allowed_in": "infrared", "gruneisen_parameter": 1.34, "slope_cm-1_per_GPa": 7.4, "kinetic_energy_and_motion": "F 73%"}, {"frequency_cm-1": 305, "symmetry": "Bg", "allowed_in": "Raman", "gruneisen_parameter": 1.21, "slope_cm-1_per_GPa": 6.8, "kinetic_energy_and_motion": "F 78%"}, {"frequency_cm-1": 313, "symmetry": "Ag", "allowed_in": "Raman", "gruneisen_parameter": 1.22, "slope_cm-1_per_GPa": 7.0, "kinetic_energy_and_motion": "F 84%"}, {"frequency_cm-1": 314, "symmetry": "Au", "allowed_in": "infrared", "gruneisen_parameter": 1.07, "slope_cm-1_per_GPa": 6.2, "kinetic_energy_and_motion": "F 79%, Y 20%"}, {"frequency_cm-1": 327, "symmetry": "Ag", "allowed_in": "Raman", "gruneisen_parameter": 1.48, "slope_cm-1_per_GPa": 8.9, "kinetic_energy_and_motion": "F 67%, Li 23%"}, {"frequency_cm-1": 333, "symmetry": "Bg", "allowed_in": "Raman", "gruneisen_parameter": 0.9, "slope_cm-1_per_GPa": 5.5, "kinetic_energy_and_motion": "F 94%"}, {"frequency_cm-1": 333, "symmetry": "Ag", "allowed_in": "Raman", "gruneisen_parameter": 0.83, "slope_cm-1_per_GPa": 5.1, "kinetic_energy_and_motion": "F 91%"}, {"frequency_cm-1": 336, "symmetry": "Au", "allowed_in": "infrared", "gruneisen_parameter": 1.37, "slope_cm-1_per_GPa": 8.4, "kinetic_energy_and_motion": "F 84%"}, {"frequency_cm-1": 340, "symmetry": "Bu", "allowed_in": "infrared", "gruneisen_parameter": 1.35, "slope_cm-1_per_GPa": 8.4, "kinetic_energy_and_motion": "F 80%"}, {"frequency_cm-1": 340, "symmetry": "Bg", "allowed_in": "Raman", "gruneisen_parameter": 1.11, "slope_cm-1_per_GPa": 6.9, "kinetic_energy_and_motion": "F 92%"}, {"frequency_cm-1": 343, "symmetry": "Bu", "allowed_in": "infrared", "gruneisen_parameter": 1.61, "slope_cm-1_per_GPa": 10.2, "kinetic_energy_and_motion": "F 68%, Li 27%"}, {"frequency_cm-1": 349, "symmetry": "Ag", "allowed_in": "Raman", "gruneisen_parameter": 0.99, "slope_cm-1_per_GPa": 6.3, "kinetic_energy_and_motion": "F 84%"}, {"frequency_cm-1": 351, "symmetry": "Bg", "allowed_in": "Raman", "gruneisen_parameter": 0.84, "slope_cm-1_per_GPa": 5.4, "kinetic_energy_and_motion": "F 87%"}, {"frequency_cm-1": 352, "symmetry": "Au", "allowed_in": "infrared", "gruneisen_parameter": 0.83, "slope_cm-1_per_GPa": 5.3, "kinetic_energy_and_motion": "F 86%"}, {"frequency_cm-1": 360, "symmetry": "Bu", "allowed_in": "infrared", "gruneisen_parameter": 1.3, "slope_cm-1_per_GPa": 8.6, "kinetic_energy_and_motion": "F 69%, Li 28%; stretches Li–F"}, {"frequency_cm-1": 363, "symmetry": "Ag", "allowed_in": "Raman", "gruneisen_parameter": 1.66, "slope_cm-1_per_GPa": 11.1, "kinetic_energy_and_motion": "F 56%, Li 38%; stretches Li–F"}, {"frequency_cm-1": 367, "symmetry": "Au", "allowed_in": "infrared", "gruneisen_parameter": 1.24, "slope_cm-1_per_GPa": 8.3, "kinetic_energy_and_motion": "F 89%"}, {"frequency_cm-1": 371, "symmetry": "Ag", "allowed_in": "Raman", "gruneisen_parameter": 0.67, "slope_cm-1_per_GPa": 4.5, "kinetic_energy_and_motion": "F 83%"}, {"frequency_cm-1": 371, "symmetry": "Bg", "allowed_in": "Raman", "gruneisen_parameter": 0.68, "slope_cm-1_per_GPa": 4.7, "kinetic_energy_and_motion": "F 85%"}, {"frequency_cm-1": 399, "symmetry": "Bg", "allowed_in": "Raman", "gruneisen_parameter": 1.17, "slope_cm-1_per_GPa": 8.6, "kinetic_energy_and_motion": "F 66%, Li 27%"}, {"frequency_cm-1": 402, "symmetry": "Ag", "allowed_in": "Raman", "gruneisen_parameter": 0.91, "slope_cm-1_per_GPa": 6.7, "kinetic_energy_and_motion": "F 81%"}, {"frequency_cm-1": 412, "symmetry": "Au", "allowed_in": "infrared", "gruneisen_parameter": 0.75, "slope_cm-1_per_GPa": 5.7, "kinetic_energy_and_motion": "Li 61%, F 39%; stretches Li–F"}, {"frequency_cm-1": 430, "symmetry": "Bg", "allowed_in": "Raman", "gruneisen_parameter": 0.64, "slope_cm-1_per_GPa": 5.1, "kinetic_energy_and_motion": "F 93%"}, {"frequency_cm-1": 431, "symmetry": "Bu", "allowed_in": "infrared", "gruneisen_parameter": 0.83, "slope_cm-1_per_GPa": 6.5, "kinetic_energy_and_motion": "F 68%, Y 22%"}, {"frequency_cm-1": 435, "symmetry": "Ag", "allowed_in": "Raman", "gruneisen_parameter": 0.59, "slope_cm-1_per_GPa": 4.7, "kinetic_energy_and_motion": "F 94%"}, {"frequency_cm-1": 439, "symmetry": "Bu", "allowed_in": "infrared", "gruneisen_parameter": 0.56, "slope_cm-1_per_GPa": 4.5, "kinetic_energy_and_motion": "F 51%, Li 49%; stretches Li–F"}, {"frequency_cm-1": 440, "symmetry": "Bg", "allowed_in": "Raman", "gruneisen_parameter": 0.83, "slope_cm-1_per_GPa": 6.7, "kinetic_energy_and_motion": "F 52%, Li 46%; stretches Li–F"}, {"frequency_cm-1": 448, "symmetry": "Au", "allowed_in": "infrared", "gruneisen_parameter": 0.82, "slope_cm-1_per_GPa": 6.7, "kinetic_energy_and_motion": "F 60%, Li 40%; stretches Li–F"}, {"frequency_cm-1": 466, "symmetry": "Bu", "allowed_in": "infrared", "gruneisen_parameter": 0.37, "slope_cm-1_per_GPa": 3.2, "kinetic_energy_and_motion": "F 51%, Li 41%; stretches Li–F"}, {"frequency_cm-1": 476, "symmetry": "Ag", "allowed_in": "Raman", "gruneisen_parameter": 0.08, "slope_cm-1_per_GPa": 0.7, "kinetic_energy_and_motion": "Li 51%, F 48%; stretches Li–F"}, {"frequency_cm-1": 481, "symmetry": "Bg", "allowed_in": "Raman", "gruneisen_parameter": 1.23, "slope_cm-1_per_GPa": 10.8, "kinetic_energy_and_motion": "Li 87%; stretches Li–F"}, {"frequency_cm-1": 485, "symmetry": "Au", "allowed_in": "infrared", "gruneisen_parameter": 0.82, "slope_cm-1_per_GPa": 7.3, "kinetic_energy_and_motion": "Li 72%, F 25%; stretches Li–F"}, {"frequency_cm-1": 503, "symmetry": "Au", "allowed_in": "infrared", "gruneisen_parameter": 0.72, "slope_cm-1_per_GPa": 6.7, "kinetic_energy_and_motion": "Li 72%, F 27%; stretches Li–F"}, {"frequency_cm-1": 506, "symmetry": "Ag", "allowed_in": "Raman", "gruneisen_parameter": 1.11, "slope_cm-1_per_GPa": 10.3, "kinetic_energy_and_motion": "Li 86%; stretches Li–F"}, {"frequency_cm-1": 517, "symmetry": "Bu", "allowed_in": "infrared", "gruneisen_parameter": 1.08, "slope_cm-1_per_GPa": 10.3, "kinetic_energy_and_motion": "Li 67%, F 31%; stretches Li–F"}, {"frequency_cm-1": 569, "symmetry": "Bg", "allowed_in": "Raman", "gruneisen_parameter": 0.19, "slope_cm-1_per_GPa": 2.0, "kinetic_energy_and_motion": "Li 68%, F 31%; stretches Li–F"}], "bulk_modulus_GPa": 54, "percent_change_of_axes_for_1_percent_of_volume": {"a": 0.3, "b": 0.41, "c": 0.36}}, "ground_state": {"method": "r²SCAN", "program": "dft", "energy_above_hull_meV_per_atom": 0, "magnetic_order": "none"}, "notes_on_the_results": {"notes": ["A separate calculation of its harmonic spectrum, by frozen waves, found no imaginary mode at its own wavevectors."]}, "run_times": {"this_property": ["r²SCAN relaxation in a fixed cell, 7 runs (32 atoms, 96 k-points): from 21 s (1 step) to 36 s (4 steps) on 16 vCPUs (AMD EPYC), summing to 3.6 min.", "r²SCAN DFPT Γ-point phonons with their ground state, 3 runs (32 atoms, 24 k-points): 88 s to 2.5 min each on 16 vCPUs (Intel Xeon), summing to 5.9 min.", "Together these used 2.6 vCPU-hours."]}}